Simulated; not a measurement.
{"formula": "YGaS3", "space_group": "Ama2", "property": "point defect", "of": {"defect": "F on S's site", "site": ["S", "4b", 0.25, 0.39, 0.7133]}, "method": {"name": "HSE06 supercell at one k-point, with the atoms held where r²SCAN+rVV10 left them after a search in PBEsol, and corrected for its size", "program": "VASP 6.6.1, with our DFT code for the band gap and the permittivities, and pydefect 0.10.1 for the correction"}, "notes": ["Charges from +1 to −1 were calculated, in a supercell of 50 atoms whose images lie 10.0 Å apart. There, at one mean-value k-point, away from Γ, VASP relaxed 13 defect structures with PBEsol, and then, with r²SCAN+rVV10, the best at each charge that the defect held. A relaxation stops, often at its first step in the second functional, once it is predicted to gain under 4 meV more in the first or 8 meV in the second, and that gain is counted. One that runs out of steps may have up to 50 meV left. The size correction (after Kumagai and Oba) uses a static permittivity of 5.8 to 11.4 by axis. Of three sites it is on the one that is lowest at a charge of +1, by 0.04 and 0.04 eV in PBEsol. Its other charges were started only there, and on another site its levels may differ.", "Only the nearest neighbours are listed, so longer bonds may be left out.", "The remaining notes are on the crystal's structure and ground state.", "The gap in r²SCAN+rVV10 is typically 20 to 30% too narrow, by our tests."], "caution": "Some of these results are doubtful; see the notes after them.", "structure": {"cell": {"a": 3.861, "b": 20.722, "c": 6.328}, "sites": [["Y", "4b", 0.25, 0.1698, 0], ["Ga", "4b", 0.25, 0.3834, 0.0646], ["S", "4b", 0.25, 0.0713, 0.7063], ["S", "4b", 0.25, 0.2822, 0.2301], ["S", "4b", 0.25, 0.39, 0.7133]], "relaxed_in": "r²SCAN+rVV10", "starting_structure": "a calculated one from the Alexandria database"}, "values": {"host_band_gap_eV": 2.85, "stable_charges": [1, 0, -1], "transition_levels": [{"charges": "+1/0", "above_valence_band_eV": 1.97, "below_conduction_band_eV": 0.87}, {"charges": "0/-1", "above_valence_band_eV": 2.09, "below_conduction_band_eV": 0.76}]}, "ground_state": {"method": "r²SCAN+rVV10", "program": "our DFT code", "energy_above_hull_meV_per_atom": 63, "magnetic_order": "none"}, "notes_on_the_results": {"notes": ["VASP then ran HSE06 on three of the defect's structures and on the perfect cell, with the atoms held. Those are the states that were stable in r²SCAN or might become so, and the hybrid hasn't tested any other charge. The valence-band top is the perfect cell's highest level, moved by r²SCAN's step from its k-point to the true top, and the gap of 2.8 eV is HSE06's by our DFT code.", "As the Fermi level rises through the gap, the defect's charge goes from +1 to 0, then −1. (+1/0) lies 1.97 eV above the valence-band top and 0.87 eV below the conduction-band bottom. (0/−1) lies 2.09 eV above the valence-band top and 0.76 eV below the conduction-band bottom.", "Counting from the valence-band top, the study from r²SCAN+rVV10's energies, in the same gap, has (+1/0) at 1.88 eV; (0/−1) at 2.02 eV.", "At a charge of +1, it has 1 Ga at 2.17 Å and 2 Y at 2.39 Å, where S had 1 Ga at 2.23 Å and 2 Y at 2.66 Å, and lies 0.6 Å off the site. At a charge of 0, with one unpaired electron and 52% of the atoms' spin on one Ga, it has 2 Y at 2.18 Å, where S had 1 Ga at 2.23 Å and 2 Y at 2.66 Å (of which 1 Ga is now 2.81 Å away), and lies 0.8 Å off the site. At a charge of −1, it has 2 Y at 2.16 Å, where S had 1 Ga at 2.23 Å and 2 Y at 2.66 Å (of which 1 Ga is now 2.94 Å away), and lies 1.0 Å off the site.", "The charge 0 is stable by only 0.06 eV, which is within this method's error, so it may not be stable at all. HSE06 often makes so wide a gap too narrow, by a few tenths of an eV or, in the widest, by over 2 eV, so levels may lie further from one edge or both than is given, and one just inside the true gap may be missed."], "on_the_method": {"known_error": "Twenty donors' levels were 0.13 eV from measured ones on average, but the eight deeper than 0.1 eV were 0.3 off and the worst 1.2."}}, "run_times": {"this_property": ["Our DFT code, r²SCAN single point, 2 runs (10 atoms): 8 s (36 k-points) and 15 s (144 k-points) on 4 vCPUs (AMD EPYC).", "Our DFT code, r²SCAN single point with band energies, 2 runs (10 atoms, 36 k-points): 12 s (bands at 9 k-points) and 25 s (bands at 61 k-points) on 4 vCPUs (AMD EPYC).", "Our DFT code, HSE06 single point with band energies (10 atoms, 36 k-points, bands at 1 k-point): 29 s on 16 vCPUs (AMD EPYC).", "Our DFT code, r²SCAN single point with band energies (10 atoms, 72 k-points, bands at 4 k-points): 17 s on 4 vCPUs (Intel Xeon).", "Our DFT code, r²SCAN DFPT Γ-point phonons, permittivity and Born charges with their ground state (10 atoms, 60 k-points, further k-points of its own for the field's response): 22 s on 16 vCPUs (AMD EPYC).", "pydefect, finite-size charge corrections, 14 runs: 1 to 4 s each on 4 vCPUs, summing to 31 s.", "Its runs, timed or not, include those on the perfect crystal, and the semilocal search for the defect's structures."]}}